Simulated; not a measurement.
{"molecule": "MoCp2(NH2)2", "what": "The cross section and rate for the ionisation of diamidobis(cyclopentadienyl)molybdenum by electrons, with its polarisability, in the gas", "formula": "C10H14MoN2", "ligands": {"Cp": "cyclopentadienyl", "NH2": "amido"}, "about": "Each species is calculated as one molecule in vacuum, in its lowest form found. Molecules are chosen to fill series, and some have never been made.", "series": ["The ions of MoCp2X2, in the gas", "The ions of MoCpₙ(NH2)2, in the gas", "The ions of MoCp2(NH2)ₙ, in the gas"], "method": {"structure": "The lowest form found of the neutral, a singlet, from starts that the learned potential OrbMol-v2 proposed. It was relaxed in ωB97X-D3(BJ), in PySCF.", "cross_section": "The binary-encounter-Bethe (BEB) model of Kim and Rudd (Phys. Rev. A 50, 3954), a formula with no fitted constant, on the binding and kinetic energies of Hartree–Fock orbitals from PySCF 2.15.1. Those are in def2-TZVP. The level with the largest share (62%) of the orbital that ωB97X-D3(BJ)'s ion lacks is moved to ωB97M-V's vertical ionisation energy, as is any that lies above that, and the others keep Hartree–Fock's energies, which are often too deep. The rates depend strongly on those levels, so they're rougher than the peak. It's the total over all the ions that a collision gives, but leaves out excitation followed by autoionisation. Orbitals of like energies are listed together. Atoms beyond Ne have that basis uncontracted, and SBKJC core potentials, after Huo and Kim (Chem. Phys. Lett. 319, 576). Ionisation from those cores is left out.", "on_G₀W₀'s_levels": "The same sum, on ωB97X-D3(BJ)'s orbitals in that basis, with their binding energies from PySCF's G₀W₀ (density-fitted, by analytic continuation), and with no level moved. Each estimates a band of the photoelectron spectrum, without spin–orbit coupling, though beyond about 20 eV a real band often breaks up into satellites. Levels that DFT puts deeper than 40 eV only keep DFT's energies, and are marked so. A level's make-up is Löwdin's, in the free atoms' orbitals.", "dipole_and_polarisability": "ωB97M-V without its VV10 term, in PySCF, with all electrons in x2c-TZVPPall and diffuse functions. The polarisability is the electronic part alone, from the dipole in small static fields."}, "checks_against_measurements": ["On 1 measured peak cross section of a transition metal's compound, BEB on Hartree–Fock's levels is off by 0.30 Å² (2.0%), but that is too few to judge. BEB on G₀W₀'s levels is off by 9.7%.", "The rates, and the cross sections away from the peak, aren't checked.", "On 23 measured first photoelectron bands of transition metals' compounds (mostly closed shells), G₀W₀ is off by a mean of 0.25 eV (2.6%) and at most 0.7 eV, which passes the limit of 5% that was set beforehand. Their deeper levels aren't checked.", "On 16 measured polarisabilities (of hydrides, halides, three metallocenes and OsO4), ωB97M-V is off by a mean of 0.31 Å³ (3.6%), which passes the limit of 6% that was set beforehand, as do its trends. It had no case like this one, so this counts as unchecked."], "vertical_ionisation_energy_eV": {"ωB97M-V": 6.34, "PBE0-D3(BJ)": 6.19, "r²SCAN-D4": 6.13, "B2GP-PLYP-D3(BJ)": 6.24}, "Hartree–Fock_orbitals_[binding_eV,kinetic_eV,electrons]": [[7.9, 40.1, 2], [8.0, 46.3, 2, "moved to the ionisation energy"], [8.5, 46.0, 2], [9.4, 30.5, 2], [10.3, 32.6, 2], [10.8, 36.4, 4], [12.4, 40.7, 4], [13.9, 29.8, 2], [14.6, 36.8, 8], [14.8, 36.8, 2], [15.5, 33.0, 8], [15.8, 28.7, 2], [16.5, 32.3, 2], [19.4, 27.0, 2], [19.8, 26.0, 2], [20.3, 36.2, 6], [20.9, 34.5, 2], [26.6, 41.5, 8], [27.9, 50.1, 2], [28.5, 47.9, 2], [32.3, 38.8, 4], [50.9, 49.9, 6], [82.3, 33.0, 2], [306.0, 435.9, 20], [420.8, 601.9, 4]], "BEB_cross_section_Å²": {"8 eV": 0.52, "10 eV": 1.81, "12 eV": 3.74, "15 eV": 7.03, "20 eV": 13.6, "30 eV": 23.3, "50 eV": 31.3, "70 eV": 33.0, "100 eV": 32.0, "200 eV": 25.4, "500 eV": 14.9, "1000 eV": 9.05}, "its_peak": {"eV": 73, "Å²": 33.0}, "BEB_rate_coefficient_for_Maxwellian_electrons_m³_per_s": {"kT = 2 eV": {"value": 2.3e-15, "with_the_methods'_highest_and_lowest_ionisation_energies": [2.3e-15, 2.5e-15]}, "kT = 3 eV": {"value": 1.2e-14, "with_the_methods'_highest_and_lowest_ionisation_energies": [1.2e-14, 1.2e-14]}, "kT = 5 eV": {"value": 5.7e-14, "with_the_methods'_highest_and_lowest_ionisation_energies": [5.7e-14, 5.9e-14]}, "kT = 10 eV": {"value": 2.5e-13, "with_the_methods'_highest_and_lowest_ionisation_energies": [2.5e-13, 2.5e-13]}}, "on_G₀W₀'s_levels": {"G₀W₀_levels_[binding_eV,kinetic_eV,electrons,make-up]": [[6.3, 47.5, 2, "66% Mo 4d"], [7.3, 43.8, 4, "62% N 2p, 26% C 2p"], [9.0, 32.6, 2, "87% C 2p"], [9.7, 34.5, 2, "72% C 2p"], [9.8, 39.3, 2, "37% C 2p, 32% N 2p"], [10.1, 35.9, 2, "58% C 2p, 27% Mo 4d"], [11.1, 42.1, 4, "52% N 2p, 22% Mo 4d"], [12.6, 31.9, 2, "83% C 2p"], [13.1, 37.2, 6, "75% C 2p"], [13.3, 37.2, 2, "78% C 2p"], [13.6, 37.6, 2, "53% N 2p, 33% H 1s"], [13.9, 27.0, 2, "81% C 2p"], [14.0, 34.3, 8, "68% C 2p, 25% H 1s"], [15.1, 32.8, 2, "59% N 2p, 30% H 1s"], [17.6, 27.2, 4, "54% C 2p, 29% H 1s"], [17.9, 37.0, 6, "49% C 2p, 25% C 2s"], [18.4, 35.0, 2, "47% C 2p, 24% C 2s"], [22.6, 42.3, 8, "54% C 2s, 29% C 2p"], [23.8, 50.9, 2, "60% N 2s, 29% H 1s"], [24.3, 48.5, 2, "59% N 2s, 31% H 1s"], [27.0, 39.4, 4, "61% C 2s, 24% C 2p"], [44.9, 50.0, 4, "96% Mo 4p", "DFT's"], [45.8, 49.6, 2, "96% Mo 4p", "DFT's"], [72.3, 33.2, 2, "94% Mo 4s", "DFT's"], [280.0, 435.4, 20, "99% C 1s", "DFT's"], [390.0, 601.4, 4, "100% N 1s", "DFT's"]], "BEB_cross_section_Å²": {"8 eV": 0.8, "10 eV": 2.5, "12 eV": 5.02, "15 eV": 9.56, "20 eV": 17.6, "30 eV": 28.6, "50 eV": 37.1, "70 eV": 38.5, "100 eV": 37.1, "200 eV": 29.0, "500 eV": 16.9, "1000 eV": 10.2}, "its_peak": {"eV": 70, "Å²": 38.6}, "BEB_rate_coefficient_for_Maxwellian_electrons_m³_per_s": {"kT = 2 eV": 3.1e-15, "kT = 3 eV": 1.6e-14, "kT = 5 eV": 7.4e-14, "kT = 10 eV": 3.1e-13}, "agreement": "Its first level, at 6.31 eV, is 1% below ωB97M-V's vertical ionisation energy. Its peak is 17% above that on Hartree–Fock's levels, and its rate at kT = 3 eV is 33% above theirs."}, "in_ωB97M-V": {"dipole_moment_D": 2.63, "mean_polarisability_Å³": 23.8}, "atoms_in_ωB97X-D3(BJ)_Å": "Mo 0.000 0.000 0.000; C 2.157 0.283 0.918; C 1.163 0.827 1.788; C 0.369 -0.275 2.226; C 0.835 -1.471 1.589; C 1.965 -1.107 0.816; H 2.908 0.851 0.377; H 1.088 1.861 2.121; H -0.417 -0.220 2.972; H 0.443 -2.477 1.723; H 2.508 -1.762 0.141; C -1.880 1.128 -0.974; C -1.946 -0.235 -1.314; C -2.048 -1.010 -0.118; C -2.059 -0.077 0.961; C -1.909 1.248 0.437; H -1.692 1.936 -1.674; H -1.873 -0.631 -2.324; H -2.187 -2.087 -0.054; H -2.221 -0.331 2.004; H -1.886 2.176 1.005; N 0.816 1.421 -1.263; H 1.605 1.071 -1.793; H 1.103 2.284 -0.816; N 0.701 -1.109 -1.600; H 0.248 -2.005 -1.736; H 0.659 -0.605 -2.478", "run_times": ["ωB97X-D3(BJ) relaxations of a neutral species, with its vibrations, and its single points in four functionals and with spin–orbit coupling, and its ions at that structure, its Hartree–Fock orbitals and its dipole in small fields, in PySCF (27 atoms): 3,233 s on 16 vCPUs (AMD EPYC).", "ωB97X-D3(BJ) single points of a neutral and its cation, with the neutral's Hartree–Fock orbitals and G0W0 levels, in PySCF (27 atoms): 486 s on 16 vCPUs (AMD EPYC)."]}